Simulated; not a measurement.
{"formula": "CuAlO2", "space_group": "R-3m", "property": "the electronic permittivity and Born charges in a chosen functional, on the same structure", "method": {"name": "the electrons' response, starting from the crystal as relaxed in r²SCAN", "program": "our DFT code", "settings": {"functional": "hse06"}, "run_in": "HSE06", "as_run": ["Our DFT code calculated the response to a field by perturbation theory in HSE06, on the structure from r²SCAN."], "by_quantity": ["birefringence: HSE06, on the structure from r²SCAN, of the electrons alone, at long wavelengths; in size", "electronic permittivity: HSE06, on the structure from r²SCAN", "refractive index: HSE06, on the structure from r²SCAN, of the electrons alone, at long wavelengths"], "in_general": "Perturbation theory in the chosen functional, with no U, gives the electrons' response to a uniform field, with local fields and exchange and correlation. The structure and magnetic order stay the ground state's, so a difference between functionals is the electrons' alone. Against about 20 crystals' measurements, the mean permittivity in PBEsol was typically 10% high, in r²SCAN 4% high and in HSE06 2% off, more at narrow gaps. Our DFT code, or in a repeat VASP, gives the permittivity and the Born charges, and our own scripts impose the crystal's symmetry and the charges' sum rule, and take square roots for the indices."}, "notes": ["Our DFT code calculated the response to a field by perturbation theory in HSE06, on the structure from r²SCAN."], "structure": {"cell": {"a": 2.845, "c": 16.943}, "sites": [["Cu", "3a", 0, 0, 0], ["Al", "3b", 0, 0, 0.5], ["O", "6c", 0, 0, 0.1098]], "relaxed_in": "r²SCAN", "starting_structure": "a calculated one from the Materials Project"}, "values": {"electronic_permittivity_in_HSE06": 4.58, "refractive_index_in_HSE06": 2.14, "birefringence_in_HSE06": 0.263}, "notes_on_the_results": {"notes": ["Electronic permittivity ε∞, with the ions held: 4.95 in the plane of a and b and 3.85 along c, with a mean of 4.58. Well below the gap and above the vibrations, the mean gives a refractive index of 2.140, and the birefringence is 0.263, with the lower index for a field along c.", "Born charges in e, as means over directions: Cu +1.04 (principal values +0.82, +0.82 and +1.47), Al +3.01, O −2.03."]}, "run_times": {"this_calculation": ["Our DFT code, HSE06 single point (4 atoms, 108 k-points): 4 s on 16 vCPUs (AMD EPYC).", "Our DFT code, HSE06 DFPT permittivity and Born charges with their ground state (4 atoms, 108 k-points, 1,176-point k-mesh for the field's response in a reduced basis, 5×5×5 k-mesh for the exact exchange in that response): 3.4 min on 16 vCPUs (AMD EPYC).", "Together these used 55 vCPU-minutes."]}}